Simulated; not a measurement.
{"formula": "LiCu2P2", "space_group": "I4/mmm", "property": "relaxed structure and formation energy", "method": {"name": "r²SCAN", "program": "dft", "known_error": "On compounds other than oxides and halides in our tests, it missed measured formation enthalpies by 0.06 eV per atom and volumes by 1.6% on average. Its competing phases and elements may have used any of our builds. Put on one zero, their energies agreed within 0.13 meV per atom in nine of ten, but about one magnetic run in fifty ended in another state."}, "notes": ["A learned potential took the relaxation's first steps, and DFT finished it. No distortion of lower symmetry was looked for, except any that an order of spins or orbitals brings, so the crystal may be unstable against one.", "The hull is built from a list of measured and predicted phases of these elements, in the same method. Most of those were relaxed by a learned potential and then loosely by DFT, which in a few left the potential's cell as it was.", "In our tests the cohesive energies of 22 transition metals missed by 0.4 eV per atom on average, and a compound carries its elements' errors in proportion.", "The states at the Fermi level are averaged over about 0.1 eV.", "The formation energy is relative to bcc Li, fcc Cu and black P (measured enthalpies usually start from red P or else from white P, which lies higher).", "Our list of phases has no other structure of this formula, so none was compared."], "structure": {"cell": {"a": 3.859, "c": 9.491}, "sites": [["Li", "2a", 0, 0, 0], ["Cu", "4d", 0, 0.5, 0.25], ["P", "4e", 0, 0, 0.3871]], "relaxed_in": "r²SCAN", "before_relaxation": {"source": "a measured one from the Crystallography Open Database", "space_group": "I4/mmm", "cell": {"a": 3.887, "c": 9.55}, "sites": [["Li", "2a", 0, 0, 0], ["Cu", "4d", 0, 0.5, 0.25], ["P", "4e", 0, 0, 0.388]]}}, "values": {"formation_energy_eV_per_atom": -0.385, "energy_above_hull_meV_per_atom": 0, "cohesive_energy_eV_per_atom": 3.61, "band_gap_eV": 0.0, "states_at_fermi_level_per_eV_per_atom": 0.18, "unenhanced_sommerfeld_coefficient_mJ_per_K2_per_mol_of_atoms": 0.43, "density_g_per_cm3": 4.61, "volume_Å3_per_atom": 14.13, "magnetic_order": "none", "dimensions_of_bonding": 3, "is_polar": false, "nearest_neighbours_Å": {"P–P": 2.14, "Cu–P": 2.33, "Li–P": 2.93}, "neighbours": {"Li": "8 P at 2.93 Å", "Cu": "4 P at 2.33 Å and 4 Cu at 2.73 Å [CuP₄ tetrahedron]", "P": "1 P at 2.14 Å, 4 Cu at 2.33 Å and 4 Li at 2.93 Å"}, "shortest_distances_of_other_pairs_Å": {"Li–Cu": 3.06, "Li–Li": 3.86}, "lowest_mixture_of_other_formulas": [{"formula": "LiCu4P3", "space_group": "P4/mmm", "share_of_atoms": 0.556, "formation_energy_eV_per_atom": -0.275, "structure_is_from": "Alexandria"}, {"formula": "Li5Cu4P6", "space_group": "Immm", "share_of_atoms": 0.391, "formation_energy_eV_per_atom": -0.519, "structure_is_from": "the Materials Project"}, {"formula": "CuP2", "space_group": "P2_1/c", "share_of_atoms": 0.052, "formation_energy_eV_per_atom": -0.169, "structure_is_from": "the Materials Project"}], "energy_above_that_mixture_meV_per_atom": -20}, "measured": ["Measured at an unlisted temperature: a = 3.887 Å and c = 9.550 Å (Schlenger and Jacobs, Acta Crystallographica B 28, 327, 1972; COD 2107157). The relaxed volume is 2.0% smaller. In the measured cell, the relaxed fractional coordinates put every atom within 0.01 Å of its measured place.", "Measured: volume 14.43 Å³/atom (diffraction)."], "notes_on_the_results": {"notes": ["Through its 8 P, Li shares faces with 4 Li, edges with 4 Li and 8 Cu, and corners with 16 Cu. Through its 4 P, Cu shares edges with 4 Li and 4 Cu, and corners with 8 Li and 4 Cu (Cu–P–Cu 112°).", "The relaxed crystal is itself among the listed phases, one from the Materials Project, and the Materials Project or the COD lists a sample in its space group.", "No lower state came from starting with parallel spins."]}, "run_times": {"relaxation_and_ground_state": ["r²SCAN single point, 4 runs (5 atoms): from 3 s to 12 s (both of those: 512 k-points, spin-polarised, light settings) on 4 vCPUs, summing to 24 s.", "r²SCAN relaxation, 2 runs (5 atoms): 7 s (512 k-points, 5 steps) and 15 s (1,600 k-points, 6 steps) on 4 vCPUs.", "r²SCAN single point with band energies (5 atoms, 600 k-points, bands at 284 k-points): 10 s on 4 vCPUs (AMD EPYC 9R45).", "Together these used 3.7 vCPU-minutes."]}}